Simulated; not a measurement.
{"formula": "Nd2Tl", "space_group": "P6_3/mmc", "property": "magnetic moments under pressure", "method": {"name": "r²SCAN, from cells of slightly less and more volume with the shape and atoms relaxed, at 0 K", "program": "our DFT code", "known_error": "In our tests of r²SCAN on three strongly magnetic metals, the net moment's fall with pressure was within 12% of the measured one in two of them, but three times too small in YFe₂, and in 29 crystals whose d ln m/d ln V was 1 or more, another meta-GGA found no magnetic order in half, and typically differed by a factor of two in the rest; none of those tests used our PAW files with 4f in the core."}, "notes": ["The values leave out spin–orbit coupling.", "The remaining notes are on the crystal's structure and ground state.", "Nd is calculated as trivalent, with its 4f electrons held in the core, so their moment and levels are left out. Its PAW file is pslibrary's, regenerated with an added f projector that was set by agreement with VASP.", "The ground state's values with spin–orbit coupling are our DFT code's without it, plus the changes that VASP finds in r²SCAN, since our DFT code can't add it with our PAW files that hold 4f electrons in the core.", "r²SCAN can give a metal moments that are too large, or that the real one lacks, and can choose the wrong order."], "values": {"log_moment_slope_with_log_volume": 0.22, "hydrostatic_bulk_modulus_GPa": 49.4}, "structure": {"cell": {"a": 5.562, "c": 6.947}, "sites": [["Nd", "2a", 0, 0, 0], ["Nd", "2c", "1/3", "2/3", 0.25], ["Tl", "2d", "1/3", "2/3", 0.75]], "relaxed_in": "r²SCAN", "starting_structure": "a measured one from the Crystallography Open Database"}, "ground_state": {"method": "r²SCAN", "program": "our DFT code", "energy_above_hull_meV_per_atom": 9, "magnetic_order_without_4f_moments": "ferromagnetic"}, "notes_on_the_results": {"notes": ["With 2% less and more volume (steps of 0.02 in ln V), and the shape and atoms relaxed, in the same magnetic order, the pressure changes by +1.03 and −0.95 GPa, which is a bulk modulus of 49.4 GPa. Each 1% of volume changes a by 0.29% and c by 0.41%.", "The integral of the spin density's size, which is 0.39 μB per atom, changes by −0.46% when squeezed and by +0.43% when stretched, so d ln m/d ln V is 0.22. The net moment changes by +0.002 and −0.003 μB per formula unit."]}, "run_times": {"this_property": ["Our DFT code, r²SCAN relaxation in a fixed cell, 5 runs (6 atoms, 567 k-points, spin-polarised, 1 step): 9 to 12 s each on 16 vCPUs (AMD EPYC), summing to 50 s."]}}